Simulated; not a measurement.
{"formula": "MgMn2O4", "space_group": "Imma", "property": "lattice thermal conductivity", "of": {"temperature_K": 300}, "method": {"name": "the phonons' Boltzmann equation with three-phonon, four-phonon and isotope scattering but none by spins, and wave-like tunnelling between branches, on forces from r²SCAN+U", "program": "The DFT code, phono3py 4.13 and FourPhonon 1.3, with our own scripts for the force constants", "known_error": "In our test of r²SCAN near 300 K on 44 crystals that are bonded in three dimensions, it lay typically 13% above single crystals' measured values and 50% above polycrystals', and one in ten was off by a factor of 2. None of those was a metal or a magnet, or held hydrogen."}, "notes": ["The conductivity is a mean over directions, for the perfect lattice as it is at 0 K, whether or not that survives to this temperature.", "The force constants were fitted to the forces in 50 randomly displaced supercells, with Born charges found by perturbation theory with PBEsol+U, on the crystal as relaxed in that, with a U of 3.9 eV on Mn.", "The forces are those of the antiferromagnetic state that was calculated, at 0 K. Heat that the spins carry is left out, and so is their scattering of phonons. That scattering would lower the lattice's part, above all where the spins are disordered. In our test at 300 K, MnF₂, MnO and MnTe, and NiO and Fe₂O₃ with a U, came out at 0.7 to 1.4 times their measured conductivities, but Cr₂O₃ at 3.4 times.", "The strongest bonds set the cubic forces' share, which says little of a loosely held atom.", "The carriers' medians are weighted by the heat that each mode carries, and that of the free path needn't be the product of the other two. These medians follow whichever modes still carry the heat, so more scattering can raise them.", "Branches are counted from the lowest at each wavevector.", "The phonons' mesh has 490 wavevectors, and a listed mode's share of the heat is that of all its equivalent wavevectors together. The modes nearest Γ also stand for the longer waves that the mesh misses, so their shares, and those of the lowest frequencies, depend on the mesh.", "Tunnelling between branches is in the conductivity, and is left out of the shares of the heat and of the medians.", "The crystal is taken as perfectly ordered, and any mixing of its elements on one kind of site, as in a solid solution, would usually lower the conductivity, and greatly if their masses differ widely.", "An element's sites are numbered in the order in which the structure lists them.", "The heat capacity and the diffusivity too are the vibrations' alone.", "Wavevectors q are in the reciprocal axes of the conventional cell.", "The remaining notes are on the crystal's structure and ground state.", "In our tests on oxides, the gap in r²SCAN with a U missed measured ones by 0.5 eV on average, and was about as often too wide as too narrow.", "r²SCAN+U can choose the wrong magnetic order, or give one to a crystal that really has none."], "structure": {"cell": {"a": 5.894, "b": 5.953, "c": 8.483}, "sites": [["Mg", "4a", 0, 0, 0], ["Mn", "4c", 0.25, 0.25, 0.25], ["Mn", "4e", 0, 0.25, 0.613], ["O", "8h", 0, 0.0331, 0.247], ["O", "8i", 0.2324, 0.25, 0.0286]], "relaxed_in": "r²SCAN+U (U = 1.7 eV on Mn)", "starting_structure": "a calculated one from the Alexandria database"}, "values": {"conductivity_W_per_m_K": 18, "conductivity_by_axis_W_per_m_K": {"a": 21, "b": 16, "c": 17}, "isotopically_pure_conductivity_W_per_m_K": 18, "conductivity_in_100_nm_grains_W_per_m_K": 10, "conductivity_by_axis_within_one_100_nm_grain_W_per_m_K": {"a": 12, "b": 9.5, "c": 9.1}, "frequency_below_which_heat_is_carried_in_100_nm_grains_cm-1": {"50%": 113, "90%": 304}, "percent_of_heat_by_the_lowest_three_branches_in_100_nm_grains": 69, "lattice_thermal_diffusivity_mm2_per_s": 6.2, "isochoric_heat_capacity_MJ_per_m3_K": 2.89, "heat_carriers": {"median_free_path_nm": 71, "median_speed_km_per_s": 3.8, "median_lifetime_ps": 17, "percent_of_heat_capacity_that_carries_half_the_heat": 1.1}, "frequency_below_which_heat_is_carried_cm-1": {"50%": 87, "90%": 243}, "percent_of_heat_by_frequency_cm-1": {"0 to 50": 20, "50 to 100": 38, "100 to 150": 24, "150 to 200": 4, "200 to 250": 5, "250 to 300": 3, "300 to 350": 2, "over 350": 4}, "percent_of_heat_by_branch": {"1": 24, "2": 34, "3": 24, "4": 2, "5": 1, "6": 1, "7 to 42": 15}, "modes_that_carry_the_most_heat": [{"branch": 3, "at": "q = (1/7, 0, 0)", "equivalent_wavevectors": 2, "frequency_cm-1": 64, "speed_km_per_s": 7.8, "lifetime_ps": 36, "percent_of_heat": 2.6}, {"branch": 2, "at": "q = (1/7, 0, 0)", "equivalent_wavevectors": 2, "frequency_cm-1": 36, "speed_km_per_s": 4.4, "lifetime_ps": 110, "percent_of_heat": 2.5}, {"branch": 2, "at": "q = (0, 0, 1/5)", "equivalent_wavevectors": 2, "frequency_cm-1": 35, "speed_km_per_s": 4.4, "lifetime_ps": 110, "percent_of_heat": 2.5}, {"branch": 3, "at": "q = (0, 1/7, 0)", "equivalent_wavevectors": 2, "frequency_cm-1": 59, "speed_km_per_s": 7.2, "lifetime_ps": 40, "percent_of_heat": 2.5}, {"branch": 3, "at": "q = (1/7, 0, 1/5)", "equivalent_wavevectors": 4, "frequency_cm-1": 87, "speed_km_per_s": 7.4, "lifetime_ps": 22, "percent_of_heat": 2.4}, {"branch": 3, "at": "q = (1/7, 1/7, 0)", "equivalent_wavevectors": 4, "frequency_cm-1": 79, "speed_km_per_s": 6.8, "lifetime_ps": 25, "percent_of_heat": 2.4}, {"branch": 3, "at": "q = (1/7, 1/7, 1/5)", "equivalent_wavevectors": 8, "frequency_cm-1": 100, "speed_km_per_s": 6.6, "lifetime_ps": 15, "percent_of_heat": 2.4}, {"branch": 2, "at": "q = (1/7, 1/7, 1/5)", "equivalent_wavevectors": 8, "frequency_cm-1": 61, "speed_km_per_s": 4.3, "lifetime_ps": 32, "percent_of_heat": 2.1}], "heat_capacity_weighted_anharmonic_linewidth_percent_of_frequency": 0.84, "cubic_forces_at_classical_thermal_displacements_percent_of_harmonic": 15, "four_phonon_percent_of_heat_carrying_phonons_scattering": 3, "tunnelling_percent_of_conductivity": 2}, "ground_state": {"method": "r²SCAN+U", "program": "dft", "energy_above_hull_meV_per_atom": 28, "magnetic_order": "antiferromagnetic"}, "notes_on_the_results": {"notes": ["The conductivity would be 3% higher without four-phonon scattering, and unchanged in the relaxation-time approximation.", "Our own correction for the longest sound waves, which phono3py's mesh samples poorly, gives 14% of the conductivity.", "The grains' walls are taken to scatter every phonon. The conductivity in grains includes 0.40 W/(m K) of tunnelling, which was calculated again with the walls' scattering added to the modes' widths. The values by axis within one grain include tunnelling.", "By the fitted force constants, the lowest optical mode at Γ is 179 cm⁻¹, moving the atoms mostly along b, with 93% of its kinetic energy on Mn (93% on Mn2); and the lowest mode of the waves that double the cell, at q = (0, 1/2, 1/2), is 87 cm⁻¹, with 61% of its kinetic energy on Mn (34% on Mn1 and 27% on Mn2) and 32% on O (16% on O1 and 15% on O2). A mode can be low because its atoms are heavy, so these shares needn't show which atom is held most loosely.", "A separate calculation of its harmonic spectrum, by frozen waves, found no imaginary mode at its own wavevectors.", "The remaining notes are on the crystal's structure and ground state.", "The crystal lies 28 meV per atom above another structure of this formula, a measured one (COD 1528844) in space group I4_1/amd."]}, "run_times": {"this_property": ["Drawing of randomly displaced supercells: 2 s on 4 vCPUs (AMD EPYC).", "r²SCAN+U single point, 54 runs (spin-polarised): from 19 s (112 atoms, 4 k-points) to 3.6 min (140 atoms, 2×2×2 k-mesh) on 16 vCPUs, summing to 58 min.", "PBEsol+U single point (28 atoms, 36 k-points, spin-polarised): 27 s on 4 vCPUs (Intel Xeon).", "PBEsol+U single point, 2 runs (28 atoms, spin-polarised): 9 s (150 k-points) and 10 s (192 k-points) on 16 vCPUs (AMD EPYC).", "PBEsol+U relaxation (28 atoms, 72 k-points, spin-polarised, 5 steps): 9 s on 16 vCPUs (AMD EPYC).", "PBEsol+U single point with band energies, 3 runs (28 atoms, 150 k-points, spin-polarised): from 10 s (bands at 17 k-points) to 23 s (bands at 108 k-points) on 16 vCPUs (AMD EPYC), summing to 49 s.", "PBEsol+U DFPT permittivity and Born charges with their ground state (28 atoms, 72 k-points, further k-points of its own for the field's response, spin-polarised): 2.2 min on 16 vCPUs (Intel Xeon).", "phono3py and FourPhonon, phonon Boltzmann transport with three-phonon scattering and randomly sampled four-phonon processes, after a fit of force constants to given forces (14 atoms, 490 three-phonon q-points): 4.3 min on 16 vCPUs (Intel Xeon).", "Together these used 18 vCPU-hours."]}}